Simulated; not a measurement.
{"material": "amorphous P₀.₈Ti₀.₂O₂.₄ on 4H-SiC", "family": "amorphous insulators on GaN and silicon carbide", "design": {"channel": "4H-SiC", "host": "P", "guest": "Ti", "share": 0.2, "nitrogen": 0}, "what": "one periodic stack of amorphous P₀.₈Ti₀.₂O₂.₄ and 4H-SiC(0001), with two interfaces", "formula": "Ti6C120H24O84P24Si120", "method": "Quenched from the melt with the learned potential PET-MAD, and partly relaxed in r²SCAN with the channel's inner planes held. The barriers use this stack's line-up, HSE06 edges for the channel, and dielectric-dependent PBE0 edges for the vibrating glass. The channel is two mirrored halves, whose backs are capped with hydrogen and face each other across a gap.", "check_against_measurements": {"summary": "Barriers for holes were compared with 18 photoemission values from three groups, mostly of simple oxides on GaN. A change of insulator within one group's values was 0.63 eV off, against 1.03 eV for predicting no change, but among the metal oxides alone it was hardly better than predicting no change. Barriers for electrons failed the same check (1.6 eV off, no better than no change), and oxynitrides, the interface's own dipole and the other properties are unchecked.", "properties": {"barrier for holes": {"bar": "missed, with an error in a change of 0.63 eV, where 0.5 was allowed and predicting no change gives 1.03", "least_change_taken_as_resolved": "0.65 eV"}}, "failed": {"barrier for electrons": "an error in a change of 1.63 eV, against a bar of 0.50 and 1.60 for predicting no change"}}, "known_limit": "Against 12 measured cases on GaN and SiC, ten of this method's conduction edges were within about 0.8 eV, as often high as low. MgO's was about 3 eV too low, and that of an oxide of Al and Ti 1.5 eV too high. So a change in the barrier for electrons between insulators was no better than predicting none.", "caveats": ["By our own rule, a cell is partly crystallised if its cations' strongest Bragg peak is over half a perfect crystal's. Glassy ones have 0.15 to 0.4 of it, and some lie between.", "The hybrid's gaps of these glasses can miss those of real films by about 2 eV either way. Silica's is 9.9 eV against a measured 8.9 (Afanas'ev and Stesmans, 2000), and MgO's barriers on GaN are 2.3 eV for holes and 0.1 for electrons, against a measured 1.2 and 2.8 (Supardan and colleagues, 2019)."], "quench_ps": 14.1, "partly_crystallised": false, "strongest_bragg_peak_of_the_cations": 0.279, "barriers_ev": {"electrons": 1.044, "holes": 2.366}, "r2scan_gap_at_one_k_point_ev": 1.761, "largest_force_left_ev_angstrom": 0.137, "structure_from_learned_potential": {"lattice_angstrom": [[9.228, 5.328, 0.0], [-9.228, 5.328, 0.0], [0.0, 0.0, 47.864]], "sites_fractional": [["Si", 0.0021, 0.5027, 0.5724], ["Si", 0.1671, 0.831, 0.5732], ["Si", 0.0044, 0.0044, 0.572], ["Si", 0.1668, 0.3308, 0.5718], ["Si", 0.3302, 0.6673, 0.5718], ["Si", 0.3304, 0.1683, 0.5723], ["Si", 0.4987, 0.5069, 0.5718], ["Si", 0.6666, 0.8359, 0.5711], ["Si", 0.5037, 0.9996, 0.5726], ["Si", 0.668, 0.3364, 0.5743], ["Si", 0.8267, 0.6678, 0.5739], ["Si", 0.8304, 0.1639, 0.5723], ["C", 0.1652, 0.6671, 0.5581], ["C", 0.3354, 0.0015, 0.561], ["C", 0.1674, 0.1673, 0.5576], ["C", 0.3297, 0.4996, 0.5591], ["C", 0.4994, 0.8333, 0.5587], ["C", 0.5005, 0.3361, 0.5611], ["C", 0.6659, 0.6701, 0.5584], ["C", 0.8354, 0.0012, 0.559], ["C", 0.6667, 0.1695, 0.5598], ["C", 0.8329, 0.5022, 0.5607], ["C", 0.9991, 0.8334, 0.561], ["C", 0.9982, 0.3319, 0.5606], ["Si", 0.1662, 0.6668, 0.5196], ["Si", 0.3337, 0.0001, 0.5205], ["Si", 0.1668, 0.1667, 0.5191], ["Si", 0.3325, 0.4998, 0.5198], ["Si", 0.4996, 0.8331, 0.5196], ["Si", 0.5003, 0.3338, 0.5205], ["Si", 0.6667, 0.6675, 0.5196], ["Si", 0.834, 0.0002, 0.5197], ["Si", 0.6666, 0.1676, 0.5201], ["Si", 0.8331, 0.5005, 0.5206], ["Si", 0.9996, 0.8329, 0.5206], ["Si", 0.9996, 0.333, 0.5203], ["C", 0.1667, 0.5, 0.5069], ["C", 0.3333, 0.8333, 0.5069], ["C", 0.1667, 1.0, 0.5069], ["C", 0.3333, 0.3333, 0.5069], ["C", 0.5, 0.6667, 0.5069], ["C", 0.5, 0.1667, 0.5069], ["C", 0.6667, 0.5, 0.5069], ["C", 0.8333, 0.8333, 0.5069], ["C", 0.6667, 1.0, 0.5069], ["C", 0.8333, 0.3333, 0.5069], ["C", 0.0, 0.6667, 0.5069], ["C", 0.0, 0.1667, 0.5069], ["Si", 0.1667, 0.5, 0.4673], ["Si", 0.3333, 0.8333, 0.4673], ["Si", 0.1667, 1.0, 0.4673], ["Si", 0.3333, 0.3333, 0.4673], ["Si", 0.5, 0.6667, 0.4673], ["Si", 0.5, 0.1667, 0.4673], ["Si", 0.6667, 0.5, 0.4673], ["Si", 0.8333, 0.8333, 0.4673], ["Si", 0.6667, 1.0, 0.4673], ["Si", 0.8333, 0.3333, 0.4673], ["Si", 0.0, 0.6667, 0.4673], ["Si", 0.0, 0.1667, 0.4673], ["C", 0.1667, 0.6667, 0.4542], ["C", 0.3333, 0.0, 0.4542], ["C", 0.1667, 0.1667, 0.4542], ["C", 0.3333, 0.5, 0.4542], ["C", 0.5, 0.8333, 0.4542], ["C", 0.5, 0.3333, 0.4542], ["C", 0.6667, 0.6667, 0.4542], ["C", 0.8333, 0.0, 0.4542], ["C", 0.6667, 0.1667, 0.4542], ["C", 0.8333, 0.5, 0.4542], ["C", 0.0, 0.8333, 0.4542], ["C", 0.0, 0.3333, 0.4542], ["Si", 0.1667, 0.6667, 0.4147], ["Si", 0.3333, 0.0, 0.4147], ["Si", 0.1667, 0.1667, 0.4147], ["Si", 0.3333, 0.5, 0.4147], ["Si", 0.5, 0.8333, 0.4147], ["Si", 0.5, 0.3333, 0.4147], ["Si", 0.6667, 0.6667, 0.4147], ["Si", 0.8333, 0.0, 0.4147], ["Si", 0.6667, 0.1667, 0.4147], ["Si", 0.8333, 0.5, 0.4147], ["Si", 0.0, 0.8333, 0.4147], ["Si", 0.0, 0.3333, 0.4147], ["C", 1.0, 0.5, 0.4017], ["C", 0.1667, 0.8333, 0.4017], ["C", 0.0, 0.0, 0.4017], ["C", 0.1667, 0.3333, 0.4017], ["C", 0.3333, 0.6667, 0.4017], ["C", 0.3333, 0.1667, 0.4017], ["C", 0.5, 0.5, 0.4017], ["C", 0.6667, 0.8333, 0.4017], ["C", 0.5, 1.0, 0.4017], ["C", 0.6667, 0.3333, 0.4017], ["C", 0.8333, 0.6667, 0.4017], ["C", 0.8333, 0.1667, 0.4017], ["Si", 1.0, 0.5, 0.3621], ["Si", 0.1667, 0.8333, 0.3621], ["Si", 0.0, 0.0, 0.3621], ["Si", 0.1667, 0.3333, 0.3621], ["Si", 0.3333, 0.6667, 0.3621], ["Si", 0.3333, 0.1667, 0.3621], ["Si", 0.5, 0.5, 0.3621], ["Si", 0.6667, 0.8333, 0.3621], ["Si", 0.5, 1.0, 0.3621], ["Si", 0.6667, 0.3333, 0.3621], ["Si", 0.8333, 0.6667, 0.3621], ["Si", 0.8333, 0.1667, 0.3621], ["C", 0.1667, 0.6667, 0.349], ["C", 0.3333, 0.0, 0.349], ["C", 0.1667, 0.1667, 0.349], ["C", 0.3333, 0.5, 0.349], ["C", 0.5, 0.8333, 0.349], ["C", 0.5, 0.3333, 0.349], ["C", 0.6667, 0.6667, 0.349], ["C", 0.8333, 0.0, 0.349], ["C", 0.6667, 0.1667, 0.349], ["C", 0.8333, 0.5, 0.349], ["C", 0.0, 0.8333, 0.349], ["C", 0.0, 0.3333, 0.349], ["H", 0.1667, 0.6667, 0.3266], ["H", 0.3333, 0.0, 0.3266], ["H", 0.1667, 0.1667, 0.3266], ["H", 0.3333, 0.5, 0.3266], ["H", 0.5, 0.8333, 0.3266], ["H", 0.5, 0.3333, 0.3266], ["H", 0.6667, 0.6667, 0.3266], ["H", 0.8333, 0.0, 0.3266], ["H", 0.6667, 0.1667, 0.3266], ["H", 0.8333, 0.5, 0.3266], ["H", 0.0, 0.8333, 0.3266], ["H", 0.0, 0.3333, 0.3266], ["Si", 0.999, 0.5076, 0.9995], ["Si", 0.1676, 0.8321, 0.0012], ["Si", 0.001, 0.9996, 0.9986], ["Si", 0.1674, 0.3364, 0.9989], ["Si", 0.3356, 0.6683, 0.0028], ["Si", 0.3428, 0.168, 0.9994], ["Si", 0.512, 0.5006, 0.9999], ["Si", 0.6605, 0.8312, 0.002], ["Si", 0.4983, 0.9949, 0.0024], ["Si", 0.6656, 0.3304, 0.0001], ["Si", 0.8325, 0.6776, 0.0006], ["Si", 0.8314, 0.1656, 0.9989], ["C", 0.1663, 0.6655, 0.0138], ["C", 0.3326, 0.9976, 0.0135], ["C", 0.1699, 0.1689, 0.0108], ["C", 0.3374, 0.4994, 0.0117], ["C", 0.4986, 0.8324, 0.0161], ["C", 0.5025, 0.3328, 0.0142], ["C", 0.6662, 0.6699, 0.0148], ["C", 0.833, 0.9999, 0.0121], ["C", 0.6666, 0.1637, 0.0134], ["C", 0.8318, 0.5041, 0.0118], ["C", 0.0044, 0.8368, 0.0136], ["C", 0.9986, 0.3364, 0.0112], ["Si", 0.1661, 0.6663, 0.0532], ["Si", 0.3329, 0.9997, 0.0529], ["Si", 0.1675, 0.1672, 0.0516], ["Si", 0.3343, 0.4993, 0.0522], ["Si", 0.5, 0.8333, 0.0542], ["Si", 0.5004, 0.3332, 0.0528], ["Si", 0.6665, 0.6671, 0.0533], ["Si", 0.8334, 0.0001, 0.0522], ["Si", 0.6669, 0.166, 0.0527], ["Si", 0.8329, 0.5008, 0.0521], ["Si", 0.0009, 0.8343, 0.0528], ["Si", 0.9994, 0.3339, 0.052], ["C", 0.1667, 0.5, 0.0656], ["C", 0.3333, 0.8333, 0.0656], ["C", 0.1667, 1.0, 0.0656], ["C", 0.3333, 0.3333, 0.0656], ["C", 0.5, 0.6667, 0.0656], ["C", 0.5, 0.1667, 0.0656], ["C", 0.6667, 0.5, 0.0656], ["C", 0.8333, 0.8333, 0.0656], ["C", 0.6667, 1.0, 0.0656], ["C", 0.8333, 0.3333, 0.0656], ["C", 0.0, 0.6667, 0.0656], ["C", 0.0, 0.1667, 0.0656], ["Si", 0.1667, 0.5, 0.1052], ["Si", 0.3333, 0.8333, 0.1052], ["Si", 0.1667, 1.0, 0.1052], ["Si", 0.3333, 0.3333, 0.1052], ["Si", 0.5, 0.6667, 0.1052], ["Si", 0.5, 0.1667, 0.1052], ["Si", 0.6667, 0.5, 0.1052], ["Si", 0.8333, 0.8333, 0.1052], ["Si", 0.6667, 1.0, 0.1052], ["Si", 0.8333, 0.3333, 0.1052], ["Si", 0.0, 0.6667, 0.1052], ["Si", 0.0, 0.1667, 0.1052], ["C", 0.1667, 0.6667, 0.1184], ["C", 0.3333, 0.0, 0.1184], ["C", 0.1667, 0.1667, 0.1184], ["C", 0.3333, 0.5, 0.1184], ["C", 0.5, 0.8333, 0.1184], ["C", 0.5, 0.3333, 0.1184], ["C", 0.6667, 0.6667, 0.1184], ["C", 0.8333, 0.0, 0.1184], ["C", 0.6667, 0.1667, 0.1184], ["C", 0.8333, 0.5, 0.1184], ["C", 0.0, 0.8333, 0.1184], ["C", 0.0, 0.3333, 0.1184], ["Si", 0.1667, 0.6667, 0.1578], ["Si", 0.3333, 0.0, 0.1578], ["Si", 0.1667, 0.1667, 0.1578], ["Si", 0.3333, 0.5, 0.1578], ["Si", 0.5, 0.8333, 0.1578], ["Si", 0.5, 0.3333, 0.1578], ["Si", 0.6667, 0.6667, 0.1578], ["Si", 0.8333, 0.0, 0.1578], ["Si", 0.6667, 0.1667, 0.1578], ["Si", 0.8333, 0.5, 0.1578], ["Si", 0.0, 0.8333, 0.1578], ["Si", 0.0, 0.3333, 0.1578], ["C", 1.0, 0.5, 0.1709], ["C", 0.1667, 0.8333, 0.1709], ["C", 0.0, 0.0, 0.1709], ["C", 0.1667, 0.3333, 0.1709], ["C", 0.3333, 0.6667, 0.1709], ["C", 0.3333, 0.1667, 0.1709], ["C", 0.5, 0.5, 0.1709], ["C", 0.6667, 0.8333, 0.1709], ["C", 0.5, 1.0, 0.1709], ["C", 0.6667, 0.3333, 0.1709], ["C", 0.8333, 0.6667, 0.1709], ["C", 0.8333, 0.1667, 0.1709], ["Si", 1.0, 0.5, 0.2104], ["Si", 0.1667, 0.8333, 0.2104], ["Si", 0.0, 0.0, 0.2104], ["Si", 0.1667, 0.3333, 0.2104], ["Si", 0.3333, 0.6667, 0.2104], ["Si", 0.3333, 0.1667, 0.2104], ["Si", 0.5, 0.5, 0.2104], ["Si", 0.6667, 0.8333, 0.2104], ["Si", 0.5, 1.0, 0.2104], ["Si", 0.6667, 0.3333, 0.2104], ["Si", 0.8333, 0.6667, 0.2104], ["Si", 0.8333, 0.1667, 0.2104], ["C", 0.1667, 0.6667, 0.2236], ["C", 0.3333, 0.0, 0.2236], ["C", 0.1667, 0.1667, 0.2236], ["C", 0.3333, 0.5, 0.2236], ["C", 0.5, 0.8333, 0.2236], ["C", 0.5, 0.3333, 0.2236], ["C", 0.6667, 0.6667, 0.2236], ["C", 0.8333, 0.0, 0.2236], ["C", 0.6667, 0.1667, 0.2236], ["C", 0.8333, 0.5, 0.2236], ["C", 0.0, 0.8333, 0.2236], ["C", 0.0, 0.3333, 0.2236], ["H", 0.1667, 0.6667, 0.246], ["H", 0.3333, 0.0, 0.246], ["H", 0.1667, 0.1667, 0.246], ["H", 0.3333, 0.5, 0.246], ["H", 0.5, 0.8333, 0.246], ["H", 0.5, 0.3333, 0.246], ["H", 0.6667, 0.6667, 0.246], ["H", 0.8333, 0.0, 0.246], ["H", 0.6667, 0.1667, 0.246], ["H", 0.8333, 0.5, 0.246], ["H", 0.0, 0.8333, 0.246], ["H", 0.0, 0.3333, 0.246], ["O", 0.3408, 0.0856, 0.9146], ["P", 0.7854, 0.1195, 0.9331], ["O", 0.5448, 0.9936, 0.8127], ["O", 0.2496, 0.6048, 0.6566], ["Ti", 0.5632, 0.525, 0.9292], ["O", 0.008, 0.5455, 0.9643], ["O", 0.5657, 0.5062, 0.9682], ["P", 0.5035, 0.8293, 0.8108], ["O", 0.6713, 0.8585, 0.606], ["O", 0.763, 0.8595, 0.7556], ["O", 0.3894, 0.0211, 0.8514], ["O", 0.6733, 0.9899, 0.6507], ["P", 0.3619, 0.5478, 0.7262], ["O", 0.9524, 0.4849, 0.8919], ["O", 0.8993, 0.2577, 0.9154], ["O", 0.4402, 0.3144, 0.8483], ["O", 0.2728, 0.4098, 0.8521], ["P", 0.1569, 0.454, 0.8554], ["O", 0.5165, 0.6872, 0.7338], ["O", 0.0194, 0.5106, 0.6064], ["O", 0.7494, 0.2344, 0.8724], ["O", 0.8052, 0.994, 0.9265], ["P", 0.027, 0.7573, 0.7129], ["Ti", 0.8858, 0.8472, 0.9373], ["O", 0.673, 0.4434, 0.761], ["O", 0.7177, 0.4585, 0.8553], ["O", 0.5223, 0.6867, 0.6539], ["P", 0.3606, 0.352, 0.8704], ["O", 0.6787, 0.3412, 0.6087], ["O", 0.3303, 0.7504, 0.8149], ["O", 0.0154, 0.8795, 0.7032], ["P", 0.4848, 0.8232, 0.9539], ["O", 0.0282, 0.6735, 0.6513], ["O", 0.5903, 0.4609, 0.8104], ["O", 0.1781, 0.7671, 0.7024], ["O", 0.7905, 0.6721, 0.661], ["Ti", 0.0198, 0.7718, 0.7817], ["O", 0.136, 0.9686, 0.7691], ["O", 0.2565, 0.5372, 0.7817], ["O", 0.1672, 0.1718, 0.6507], ["O", 0.1737, 0.817, 0.6069], ["P", 0.3925, 0.6561, 0.671], ["O", 0.2392, 0.2319, 0.9331], ["O", 0.0112, 0.7142, 0.7437], ["O", 0.3564, 0.0526, 0.7988], ["O", 0.3923, 0.8966, 0.7364], ["O", 0.5793, 0.3644, 0.922], ["P", 0.0713, 0.6853, 0.9458], ["P", 0.3184, 0.7835, 0.7159], ["O", 0.0889, 0.6447, 0.7927], ["P", 0.6411, 0.337, 0.6412], ["O", 0.805, 0.1337, 0.6066], ["P", 0.8877, 0.3163, 0.886], ["P", 0.2303, 0.3766, 0.9355], ["O", 0.1677, 0.3056, 0.606], ["O", 0.381, 0.504, 0.9397], ["O", 0.1026, 0.7522, 0.8763], ["O", 0.4894, 0.963, 0.968], ["Ti", 0.639, 0.6232, 0.6326], ["O", 0.3192, 0.4128, 0.7401], ["P", 0.4555, 0.0674, 0.8241], ["P", 0.1672, 0.1695, 0.6206], ["O", 0.5862, 0.2332, 0.8229], ["P", 0.2166, 0.1122, 0.9108], ["O", 0.0966, 0.884, 0.8147], ["P", 0.2042, 0.6092, 0.8001], ["P", 0.6703, 0.9966, 0.6207], ["O", 0.4173, 0.7914, 0.6896], ["P", 0.6775, 0.5414, 0.7824], ["O", 0.3482, 0.6946, 0.9687], ["O", 0.8348, 0.7239, 0.9686], ["O", 0.2098, 0.585, 0.8756], ["O", 0.5245, 0.812, 0.7786], ["O", 0.7132, 0.703, 0.9219], ["O", 0.1965, 0.1625, 0.8095], ["O", 0.58, 0.6145, 0.7776], ["O", 0.3806, 0.1628, 0.967], ["O", 0.0306, 0.033, 0.6062], ["O", 0.4527, 0.4651, 0.8905], ["P", 0.104, 0.6337, 0.8904], ["O", 0.1613, 0.6584, 0.9223], ["O", 0.6202, 0.8218, 0.9679], ["O", 0.9937, 0.9937, 0.9649], ["O", 0.6436, 0.1152, 0.9274], ["O", 0.8256, 0.6657, 0.7923], ["O", 0.5742, 0.7807, 0.8302], ["O", 0.504, 0.5397, 0.6048], ["O", 0.1674, 0.8138, 0.9657], ["Ti", 0.1622, 0.6599, 0.6259], ["O", 0.2624, 0.621, 0.7273], ["O", 0.1244, 0.4981, 0.8275], ["O", 0.9135, 0.6041, 0.6977], ["O", 0.304, 0.1693, 0.6065], ["O", 0.0646, 0.9892, 0.9113], ["O", 0.7927, 0.6638, 0.6072], ["O", 0.4777, 0.8162, 0.9237], ["O", 0.799, 0.4386, 0.6562], ["O", 0.9725, 0.717, 0.9292], ["O", 0.5665, 0.1931, 0.653], ["P", 0.613, 0.7544, 0.7608], ["O", 0.3173, 0.6707, 0.6053], ["O", 0.1518, 0.3495, 0.9646], ["Ti", 0.5254, 0.1992, 0.9398], ["P", 0.1911, 0.032, 0.7988], ["O", 0.3781, 0.5395, 0.6933], ["O", 0.5713, 0.433, 0.6443], ["O", 0.24, 0.2024, 0.8816], ["O", 0.0154, 0.3224, 0.866], ["P", 0.6026, 0.3766, 0.8356], ["O", 0.5337, 0.9951, 0.6067], ["P", 0.8827, 0.603, 0.6654], ["O", 0.8332, 0.1691, 0.9643], ["O", 0.664, 0.3031, 0.9671], ["O", 0.1562, 0.3926, 0.9115]]}, "structure_after_r2scan": {"lattice_angstrom": [[9.228, 5.328, 0.0], [-9.228, 5.328, 0.0], [0.0, 0.0, 47.864]], "sites_fractional": [["Si", 0.0021, 0.5019, 0.5724], ["Si", 0.167, 0.8303, 0.5731], ["Si", 0.0038, 0.0038, 0.5719], ["Si", 0.1664, 0.3302, 0.5717], ["Si", 0.3306, 0.6666, 0.5718], ["Si", 0.3299, 0.1676, 0.5723], ["Si", 0.4984, 0.5061, 0.5719], ["Si", 0.6663, 0.8349, 0.571], ["Si", 0.5032, 0.9987, 0.5724], ["Si", 0.6675, 0.3349, 0.5739], ["Si", 0.8264, 0.6668, 0.5738], ["Si", 0.8299, 0.163, 0.5722], ["C", 0.1654, 0.6665, 0.558], ["C", 0.3351, 0.0011, 0.5611], ["C", 0.167, 0.1667, 0.5575], ["C", 0.3297, 0.4989, 0.5591], ["C", 0.4991, 0.8326, 0.5586], ["C", 0.5001, 0.3353, 0.561], ["C", 0.6657, 0.6692, 0.5584], ["C", 0.8351, 0.0004, 0.559], ["C", 0.6663, 0.1686, 0.5596], ["C", 0.8329, 0.5014, 0.5607], ["C", 0.999, 0.8328, 0.561], ["C", 0.998, 0.3312, 0.5605], ["Si", 0.1662, 0.6666, 0.5196], ["Si", 0.3338, 0.0, 0.5206], ["Si", 0.1667, 0.1666, 0.5192], ["Si", 0.3324, 0.4997, 0.5199], ["Si", 0.4995, 0.8329, 0.5197], ["Si", 0.5001, 0.3336, 0.5206], ["Si", 0.6667, 0.6674, 0.5196], ["Si", 0.834, 0.0, 0.5198], ["Si", 0.6665, 0.1673, 0.5201], ["Si", 0.8333, 0.5005, 0.5206], ["Si", 0.9995, 0.8327, 0.5207], ["Si", 0.9994, 0.3327, 0.5203], ["C", 0.1667, 0.5, 0.5069], ["C", 0.3333, 0.8333, 0.5069], ["C", 0.1667, 1.0, 0.5069], ["C", 0.3333, 0.3333, 0.5069], ["C", 0.5, 0.6667, 0.5069], ["C", 0.5, 0.1667, 0.5069], ["C", 0.6667, 0.5, 0.5069], ["C", 0.8333, 0.8333, 0.5069], ["C", 0.6667, 1.0, 0.5069], ["C", 0.8333, 0.3333, 0.5069], ["C", 0.0, 0.6667, 0.5069], ["C", 0.0, 0.1667, 0.5069], ["Si", 0.1667, 0.5, 0.4673], ["Si", 0.3333, 0.8333, 0.4673], ["Si", 0.1667, 1.0, 0.4673], ["Si", 0.3333, 0.3333, 0.4673], ["Si", 0.5, 0.6667, 0.4673], ["Si", 0.5, 0.1667, 0.4673], ["Si", 0.6667, 0.5, 0.4673], ["Si", 0.8333, 0.8333, 0.4673], ["Si", 0.6667, 1.0, 0.4673], ["Si", 0.8333, 0.3333, 0.4673], ["Si", 0.0, 0.6667, 0.4673], ["Si", 0.0, 0.1667, 0.4673], ["C", 0.1667, 0.6667, 0.4542], ["C", 0.3333, 0.0, 0.4542], ["C", 0.1667, 0.1667, 0.4542], ["C", 0.3333, 0.5, 0.4542], ["C", 0.5, 0.8333, 0.4542], ["C", 0.5, 0.3333, 0.4542], ["C", 0.6667, 0.6667, 0.4542], ["C", 0.8333, 0.0, 0.4542], ["C", 0.6667, 0.1667, 0.4542], ["C", 0.8333, 0.5, 0.4542], ["C", 0.0, 0.8333, 0.4542], ["C", 0.0, 0.3333, 0.4542], ["Si", 0.1667, 0.6667, 0.4147], ["Si", 0.3333, 0.0, 0.4147], ["Si", 0.1667, 0.1667, 0.4147], ["Si", 0.3333, 0.5, 0.4147], ["Si", 0.5, 0.8333, 0.4147], ["Si", 0.5, 0.3333, 0.4147], ["Si", 0.6667, 0.6667, 0.4147], ["Si", 0.8333, 0.0, 0.4147], ["Si", 0.6667, 0.1667, 0.4147], ["Si", 0.8333, 0.5, 0.4147], ["Si", 0.0, 0.8333, 0.4147], ["Si", 0.0, 0.3333, 0.4147], ["C", 1.0, 0.5, 0.4017], ["C", 0.1667, 0.8333, 0.4017], ["C", 0.0, 0.0, 0.4017], ["C", 0.1667, 0.3333, 0.4017], ["C", 0.3333, 0.6667, 0.4017], ["C", 0.3333, 0.1667, 0.4017], ["C", 0.5, 0.5, 0.4017], ["C", 0.6667, 0.8333, 0.4017], ["C", 0.5, 1.0, 0.4017], ["C", 0.6667, 0.3333, 0.4017], ["C", 0.8333, 0.6667, 0.4017], ["C", 0.8333, 0.1667, 0.4017], ["Si", 1.0, 0.5, 0.3621], ["Si", 0.1667, 0.8333, 0.3621], ["Si", 0.0, 0.0, 0.3621], ["Si", 0.1667, 0.3333, 0.3621], ["Si", 0.3333, 0.6667, 0.3621], ["Si", 0.3333, 0.1667, 0.3621], ["Si", 0.5, 0.5, 0.3621], ["Si", 0.6667, 0.8333, 0.3621], ["Si", 0.5, 1.0, 0.3621], ["Si", 0.6667, 0.3333, 0.3621], ["Si", 0.8333, 0.6667, 0.3621], ["Si", 0.8333, 0.1667, 0.3621], ["C", 0.1667, 0.6667, 0.349], ["C", 0.3333, 0.0, 0.349], ["C", 0.1667, 0.1667, 0.349], ["C", 0.3333, 0.5, 0.349], ["C", 0.5, 0.8333, 0.349], ["C", 0.5, 0.3333, 0.349], ["C", 0.6667, 0.6667, 0.349], ["C", 0.8333, 0.0, 0.349], ["C", 0.6667, 0.1667, 0.349], ["C", 0.8333, 0.5, 0.349], ["C", 0.0, 0.8333, 0.349], ["C", 0.0, 0.3333, 0.349], ["H", 0.1667, 0.6667, 0.3266], ["H", 0.3333, 0.0, 0.3266], ["H", 0.1667, 0.1667, 0.3266], ["H", 0.3333, 0.5, 0.3266], ["H", 0.5, 0.8333, 0.3266], ["H", 0.5, 0.3333, 0.3266], ["H", 0.6667, 0.6667, 0.3266], ["H", 0.8333, 0.0, 0.3266], ["H", 0.6667, 0.1667, 0.3266], ["H", 0.8333, 0.5, 0.3266], ["H", 0.0, 0.8333, 0.3266], ["H", 0.0, 0.3333, 0.3266], ["Si", 0.9983, 0.5055, 0.9999], ["Si", 0.167, 0.8307, 0.0013], ["Si", 0.9989, 0.997, 0.9984], ["Si", 0.1678, 0.3343, 0.9983], ["Si", 0.3354, 0.6664, 0.0027], ["Si", 0.3421, 0.1662, 0.9995], ["Si", 0.508, 0.4997, 0.9995], ["Si", 0.6609, 0.831, 0.0018], ["Si", 0.4969, 0.993, 0.0023], ["Si", 0.6654, 0.3298, 0.9999], ["Si", 0.8314, 0.674, 0.0003], ["Si", 0.8306, 0.1647, 0.999], ["C", 0.1664, 0.6645, 0.0137], ["C", 0.3317, 0.9961, 0.0136], ["C", 0.1687, 0.1667, 0.0105], ["C", 0.3352, 0.4976, 0.012], ["C", 0.4985, 0.8311, 0.016], ["C", 0.5021, 0.3331, 0.0138], ["C", 0.6653, 0.6682, 0.0142], ["C", 0.8328, 0.9995, 0.0121], ["C", 0.6655, 0.1627, 0.0132], ["C", 0.8314, 0.5021, 0.0121], ["C", 0.003, 0.8345, 0.0134], ["C", 0.9992, 0.335, 0.0108], ["Si", 0.1662, 0.6661, 0.0531], ["Si", 0.3326, 0.9993, 0.0529], ["Si", 0.1673, 0.1667, 0.0515], ["Si", 0.3339, 0.4989, 0.0522], ["Si", 0.5, 0.833, 0.0541], ["Si", 0.5004, 0.3335, 0.0526], ["Si", 0.6662, 0.6667, 0.053], ["Si", 0.8331, 0.9999, 0.0522], ["Si", 0.6665, 0.1656, 0.0526], ["Si", 0.8326, 0.5005, 0.0522], ["Si", 0.0006, 0.8339, 0.0526], ["Si", 0.9997, 0.3337, 0.0518], ["C", 0.1667, 0.5, 0.0656], ["C", 0.3333, 0.8333, 0.0656], ["C", 0.1667, 1.0, 0.0656], ["C", 0.3333, 0.3333, 0.0656], ["C", 0.5, 0.6667, 0.0656], ["C", 0.5, 0.1667, 0.0656], ["C", 0.6667, 0.5, 0.0656], ["C", 0.8333, 0.8333, 0.0656], ["C", 0.6667, 1.0, 0.0656], ["C", 0.8333, 0.3333, 0.0656], ["C", 0.0, 0.6667, 0.0656], ["C", 0.0, 0.1667, 0.0656], ["Si", 0.1667, 0.5, 0.1052], ["Si", 0.3333, 0.8333, 0.1052], ["Si", 0.1667, 1.0, 0.1052], ["Si", 0.3333, 0.3333, 0.1052], ["Si", 0.5, 0.6667, 0.1052], ["Si", 0.5, 0.1667, 0.1052], ["Si", 0.6667, 0.5, 0.1052], ["Si", 0.8333, 0.8333, 0.1052], ["Si", 0.6667, 1.0, 0.1052], ["Si", 0.8333, 0.3333, 0.1052], ["Si", 0.0, 0.6667, 0.1052], ["Si", 0.0, 0.1667, 0.1052], ["C", 0.1667, 0.6667, 0.1184], ["C", 0.3333, 0.0, 0.1184], ["C", 0.1667, 0.1667, 0.1184], ["C", 0.3333, 0.5, 0.1184], ["C", 0.5, 0.8333, 0.1184], ["C", 0.5, 0.3333, 0.1184], ["C", 0.6667, 0.6667, 0.1184], ["C", 0.8333, 0.0, 0.1184], ["C", 0.6667, 0.1667, 0.1184], ["C", 0.8333, 0.5, 0.1184], ["C", 0.0, 0.8333, 0.1184], ["C", 0.0, 0.3333, 0.1184], ["Si", 0.1667, 0.6667, 0.1578], ["Si", 0.3333, 0.0, 0.1578], ["Si", 0.1667, 0.1667, 0.1578], ["Si", 0.3333, 0.5, 0.1578], ["Si", 0.5, 0.8333, 0.1578], ["Si", 0.5, 0.3333, 0.1578], ["Si", 0.6667, 0.6667, 0.1578], ["Si", 0.8333, 0.0, 0.1578], ["Si", 0.6667, 0.1667, 0.1578], ["Si", 0.8333, 0.5, 0.1578], ["Si", 0.0, 0.8333, 0.1578], ["Si", 0.0, 0.3333, 0.1578], ["C", 1.0, 0.5, 0.1709], ["C", 0.1667, 0.8333, 0.1709], ["C", 0.0, 0.0, 0.1709], ["C", 0.1667, 0.3333, 0.1709], ["C", 0.3333, 0.6667, 0.1709], ["C", 0.3333, 0.1667, 0.1709], ["C", 0.5, 0.5, 0.1709], ["C", 0.6667, 0.8333, 0.1709], ["C", 0.5, 1.0, 0.1709], ["C", 0.6667, 0.3333, 0.1709], ["C", 0.8333, 0.6667, 0.1709], ["C", 0.8333, 0.1667, 0.1709], ["Si", 1.0, 0.5, 0.2104], ["Si", 0.1667, 0.8333, 0.2104], ["Si", 0.0, 0.0, 0.2104], ["Si", 0.1667, 0.3333, 0.2104], ["Si", 0.3333, 0.6667, 0.2104], ["Si", 0.3333, 0.1667, 0.2104], ["Si", 0.5, 0.5, 0.2104], ["Si", 0.6667, 0.8333, 0.2104], ["Si", 0.5, 1.0, 0.2104], ["Si", 0.6667, 0.3333, 0.2104], ["Si", 0.8333, 0.6667, 0.2104], ["Si", 0.8333, 0.1667, 0.2104], ["C", 0.1667, 0.6667, 0.2236], ["C", 0.3333, 0.0, 0.2236], ["C", 0.1667, 0.1667, 0.2236], ["C", 0.3333, 0.5, 0.2236], ["C", 0.5, 0.8333, 0.2236], ["C", 0.5, 0.3333, 0.2236], ["C", 0.6667, 0.6667, 0.2236], ["C", 0.8333, 0.0, 0.2236], ["C", 0.6667, 0.1667, 0.2236], ["C", 0.8333, 0.5, 0.2236], ["C", 0.0, 0.8333, 0.2236], ["C", 0.0, 0.3333, 0.2236], ["H", 0.1667, 0.6667, 0.246], ["H", 0.3333, 0.0, 0.246], ["H", 0.1667, 0.1667, 0.246], ["H", 0.3333, 0.5, 0.246], ["H", 0.5, 0.8333, 0.246], ["H", 0.5, 0.3333, 0.246], ["H", 0.6667, 0.6667, 0.246], ["H", 0.8333, 0.0, 0.246], ["H", 0.6667, 0.1667, 0.246], ["H", 0.8333, 0.5, 0.246], ["H", 0.0, 0.8333, 0.246], ["H", 0.0, 0.3333, 0.246], ["O", 0.3436, 0.072, 0.9156], ["P", 0.7827, 0.1238, 0.9332], ["O", 0.5282, 0.9637, 0.8157], ["O", 0.2538, 0.6062, 0.6576], ["Ti", 0.5546, 0.5235, 0.9276], ["O", 0.0044, 0.5425, 0.9648], ["O", 0.5422, 0.5057, 0.9665], ["P", 0.4862, 0.7996, 0.8126], ["O", 0.6706, 0.8569, 0.6059], ["O", 0.7557, 0.8439, 0.757], ["O", 0.3908, 0.9933, 0.8577], ["O", 0.6724, 0.9873, 0.6506], ["P", 0.3571, 0.5297, 0.7271], ["O", 0.9483, 0.4975, 0.8916], ["O", 0.8832, 0.2752, 0.9172], ["O", 0.4167, 0.3089, 0.8398], ["O", 0.2375, 0.3741, 0.8531], ["P", 0.1341, 0.4321, 0.8575], ["O", 0.512, 0.6638, 0.7362], ["O", 0.0213, 0.5109, 0.6064], ["O", 0.7249, 0.2566, 0.8756], ["O", 0.8129, 0.0084, 0.9245], ["P", 0.0247, 0.7407, 0.7129], ["Ti", 0.8863, 0.8389, 0.937], ["O", 0.6537, 0.4646, 0.7467], ["O", 0.6956, 0.4619, 0.8441], ["O", 0.5244, 0.6841, 0.6554], ["P", 0.3528, 0.3346, 0.8669], ["O", 0.6775, 0.3378, 0.6083], ["O", 0.3129, 0.7243, 0.8139], ["O", 0.0184, 0.867, 0.7041], ["P", 0.4858, 0.8215, 0.9537], ["O", 0.0286, 0.6707, 0.6516], ["O", 0.5646, 0.3792, 0.7963], ["O", 0.1739, 0.7457, 0.7031], ["O", 0.7896, 0.6668, 0.6611], ["Ti", 0.0072, 0.713, 0.7821], ["O", 0.0996, 0.919, 0.7779], ["O", 0.2709, 0.4925, 0.7904], ["O", 0.166, 0.1722, 0.6506], ["O", 0.1742, 0.8146, 0.6068], ["P", 0.3939, 0.6512, 0.6724], ["O", 0.2528, 0.2283, 0.9318], ["O", 0.0052, 0.6924, 0.7434], ["O", 0.3268, 0.0107, 0.8062], ["O", 0.3778, 0.8783, 0.7393], ["O", 0.5717, 0.3635, 0.9216], ["P", 0.0712, 0.6813, 0.9464], ["P", 0.313, 0.7674, 0.7181], ["O", 0.0897, 0.5888, 0.7856], ["P", 0.6403, 0.3336, 0.6407], ["O", 0.8039, 0.1318, 0.6065], ["P", 0.8676, 0.3265, 0.8876], ["P", 0.2235, 0.3605, 0.9333], ["O", 0.1668, 0.305, 0.6059], ["O", 0.3672, 0.5011, 0.9322], ["O", 0.1254, 0.761, 0.8775], ["O", 0.4841, 0.9574, 0.968], ["Ti", 0.6395, 0.621, 0.6325], ["O", 0.3076, 0.3912, 0.7399], ["P", 0.4402, 0.034, 0.8292], ["P", 0.166, 0.1692, 0.6205], ["O", 0.5656, 0.1989, 0.8257], ["P", 0.2226, 0.1019, 0.9103], ["O", 0.0817, 0.7926, 0.8186], ["P", 0.2008, 0.5687, 0.8012], ["P", 0.6695, 0.9949, 0.6206], ["O", 0.4186, 0.7816, 0.6927], ["P", 0.661, 0.5107, 0.7753], ["O", 0.352, 0.689, 0.9684], ["O", 0.8307, 0.7101, 0.9678], ["O", 0.1998, 0.5649, 0.8776], ["O", 0.5165, 0.7913, 0.7805], ["O", 0.7117, 0.7015, 0.9214], ["O", 0.1308, 0.0589, 0.825], ["O", 0.5836, 0.6034, 0.7817], ["O", 0.3808, 0.1597, 0.9673], ["O", 0.0299, 0.0328, 0.6062], ["O", 0.4544, 0.4521, 0.8851], ["P", 0.1088, 0.6343, 0.8913], ["O", 0.1595, 0.6483, 0.9235], ["O", 0.6252, 0.8268, 0.9675], ["O", 0.987, 0.9842, 0.9647], ["O", 0.6353, 0.1092, 0.9284], ["O", 0.8108, 0.5982, 0.7895], ["O", 0.5495, 0.7446, 0.8324], ["O", 0.5034, 0.5397, 0.6049], ["O", 0.1675, 0.8111, 0.9657], ["Ti", 0.1644, 0.6594, 0.6259], ["O", 0.2602, 0.6052, 0.7296], ["O", 0.1066, 0.4839, 0.8297], ["O", 0.9095, 0.5914, 0.6973], ["O", 0.3023, 0.1683, 0.6065], ["O", 0.0685, 0.984, 0.9113], ["O", 0.792, 0.6618, 0.6071], ["O", 0.4799, 0.814, 0.9237], ["O", 0.7994, 0.4348, 0.655], ["O", 0.9758, 0.7148, 0.9289], ["O", 0.5659, 0.1895, 0.6524], ["P", 0.6076, 0.7362, 0.7631], ["O", 0.318, 0.6691, 0.6053], ["O", 0.1607, 0.344, 0.9636], ["Ti", 0.5238, 0.1997, 0.94], ["P", 0.1511, 0.9542, 0.809], ["O", 0.3768, 0.5301, 0.694], ["O", 0.5712, 0.4301, 0.6436], ["O", 0.2524, 0.1835, 0.8801], ["O", 0.9824, 0.3124, 0.867], ["P", 0.5777, 0.3513, 0.8281], ["O", 0.5332, 0.9932, 0.6065], ["P", 0.8817, 0.5974, 0.665], ["O", 0.8309, 0.1688, 0.9644], ["O", 0.6656, 0.3098, 0.9667], ["O", 0.1293, 0.3455, 0.91]]}, "definitions": "The barrier for holes is the channel's valence edge less the insulator's, and that for electrons is the insulator's conduction edge less the channel's. By our own rule, the glass's valence edge passes over one filled level for every 20 anions, which in oxides usually puts it 0.2 to 0.7 eV under the highest, and with nitrogen can put it further. Its conduction edge passes over up to as many empty levels that are spread over fewer than ten atoms.", "run_times": ["r²SCAN and HSE06 on the channel's crystal (8 atoms): 8 s on 16 vCPUs (Intel Xeon).", "melt, quench and vibrations of the glass with PET-MAD, 6 runs (102 atoms): 965 to 1,821 s each on 4 vCPUs (AMD EPYC, Intel Xeon).", "r²SCAN relaxation of the glass in the DFT code, 6 runs (102 atoms): 288 to 1,166 s each on 16 vCPUs (AMD EPYC, Intel Xeon).", "levels of the glass in the DFT code, once with HSE06 and twice with dielectric-dependent PBE0, 6 runs (102 atoms): 188 to 646 s each on 16 vCPUs (AMD EPYC, Intel Xeon).", "melt and quench of the insulator on the channel with PET-MAD, 10 runs (282 atoms): 1,175 to 1,915 s each on 16 vCPUs (AMD EPYC).", "r²SCAN relaxation of the stack in the DFT code, 10 runs (378 atoms): 286 to 850 s each on 16 vCPUs (AMD EPYC, Intel Xeon)."]}